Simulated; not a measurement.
{"formula": "VFeCo2", "space_group": "P4/mmm", "property": "orbital make-up of the electronic states", "method": {"name": "r²SCAN, with Löwdin's projections of the states", "program": "our DFT code", "known_error": "In our tests on 61 crystals, our DFT code and VASP agreed within 0.05 eV on a centre and 1 point on a share nine times in ten, but another choice of orbitals often changes a share by 10 to 60% of itself, and typically moves a centre by 0.1 eV, or by 0.3 for an early metal's d and 0.7 for a metal's p."}, "notes": ["Our DFT code projects the states on free atoms' orbitals, made orthogonal by Löwdin's method, and our own script averages over energy, so counts and shares are approximate.", "A shell's centre is the mean energy of the middle 80% of its filled states, over all its element's atoms, and its marks are the means around their 10% and 90% points. Its count includes its share of the bonds, so a formally empty shell has one too.", "Energies are from the Fermi level, and states are counted down to −12 eV, or −17 for V 3d. A shell may have gaps between its marks, so its centre is a mean and needn't be a level. Weight in a distant band can pull a mark far out, and the centre too.", "Densities of states are of both spins, and are converged to about 5%, except beside narrow peaks and in dips. Those at the Fermi level are averaged over about 0.1 eV, so beside a steep edge they take in its tail.", "The rest of the states lies in shells that aren't named, such as most elements' outer s, or in no orbital, as between the atoms. Most metals' empty p shells aren't projected on, so their neighbours' counts and shares take in part of that weight.", "The remaining notes are on the crystal's structure and ground state.", "r²SCAN puts the magnetic metals Cr, Fe and Co too low in energy beside many of their compounds, so one that has been made can seem unstable, most of all where that element is among its competing phases.", "r²SCAN can give a metal moments that are too large, or that the real one lacks, and can choose the wrong order."], "values": {"filled_shells": {"V 3d": {"electrons_per_atom": 3.9, "centre_eV": -2.68, "lower_mark_eV": -4.7, "upper_mark_eV": -0.7}, "Fe 3d": {"electrons_per_atom": 6.8, "centre_eV": -2.92, "lower_mark_eV": -4.7, "upper_mark_eV": -0.9}, "Co 3d": {"electrons_per_atom": 7.9, "centre_eV": -2.39, "lower_mark_eV": -4.3, "upper_mark_eV": -0.7}}, "states_at_the_fermi_level_per_eV_per_atom": 0.75, "mean_states_per_eV_per_atom_in_ranges_from_the_fermi_level": {"−1.5 to 0 eV": 1.16, "−0.3 to 0 eV": 0.71, "0 to 0.3 eV": 0.67, "0 to 1.5 eV": 1.28}, "shares_at_the_fermi_level_percent": {"Co 3d": 66, "V 3d": 16, "Fe 3d": 13, "the rest": 5}, "states_at_the_fermi_level_per_eV_per_atom_of_its_element": {"V 3d": 0.49, "Fe 3d": 0.38, "Co 3d": 0.99}}, "structure": {"cell": {"a": 3.581, "c": 3.512}, "sites": [["V", "1a", 0, 0, 0], ["Fe", "1c", 0.5, 0.5, 0], ["Co", "2e", 0, 0.5, 0.5]], "relaxed_in": "r²SCAN", "starting_structure": "a calculated one from the Alexandria database"}, "ground_state": {"method": "r²SCAN", "program": "our DFT code", "energy_above_hull_meV_per_atom": 147, "magnetic_order": "ferrimagnetic"}, "notes_on_the_results": {"notes": ["Within 1.5 eV of the Fermi level the density of states, per eV and atom and averaged over about 0.1 eV, is highest (2.26) at +1.30 eV. Within 1.5 eV of the Fermi level it is lowest (0.49) at +0.45 eV."]}, "run_times": {"this_property": ["Our DFT code, r²SCAN single point with density of states (4 atoms, 10×10×10 k-mesh, 6,156-point k-mesh for the density of states, spin-polarised): 51 s on 4 vCPUs (AMD EPYC)."]}}